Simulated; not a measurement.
{"formula": "HfZrMnCo", "space_group": "P4mm", "property": "altermagnetism and spin splitting", "method": {"name": "r²SCAN", "program": "dft", "known_error": "Its classing of a given order agreed with a second analysis for all 137 antiferromagnets in our tests, so it is as sure as the calculated order and structure."}, "notes": ["The values leave out spin–orbit coupling.", "The remaining notes are on the crystal's structure and ground state.", "r²SCAN puts the magnetic metals Cr, Fe and Co too low in energy beside many of their compounds, so one that has been made can seem unstable, most of all where that element is among its competing phases.", "r²SCAN can give a metal moments that are too large, or that the real one lacks, and can choose the wrong order."], "caution": "The crystal's structure or ground state is in some doubt; see the notes after the results.", "structure": {"cell": {"a": 3.165, "c": 6.851}, "sites": [["Hf", "1a", 0, 0, 0], ["Zr", "1a", 0, 0, 0.5271], ["Mn", "1b", 0.5, 0.5, 0.2552], ["Co", "1b", 0.5, 0.5, 0.7746]], "relaxed_in": "r²SCAN", "starting_structure": "a calculated one from the Alexandria database"}, "values": {"is_altermagnet": false, "largest_spin_moment_within_a_sphere_μB": 3.38}, "ground_state": {"method": "r²SCAN", "program": "dft", "energy_above_hull_meV_per_atom": 94, "magnetic_order": "antiferromagnetic", "kind_of_order_is_decided_in_this_method": false}, "notes_on_the_results": {"notes": ["In the calculated order, spins are parallel out to 3.17 Å, and opposed in all of the Co–Mn pairs at 3.29 Å and in none at 3.56 Å. The real crystal's pattern can be another.", "It isn't an altermagnet, since a translation takes one spin's atoms to the other's, which makes the two spins' bands the same at every k-point. None of the orders that were searched is one.", "The remaining notes are on the crystal's structure and ground state.", "The magnetic order is undecided, since the lowest states are too close to rank with confidence."]}}